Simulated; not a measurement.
{"formula": "Y3In3TiSe8", "space_group": "R-3m", "property": "electric field gradients and quadrupole couplings", "method": {"name": "r²SCAN+rVV10", "program": "dft", "known_error": "These runs use's own PAW data, which differ from the ground state's."}, "notes": ["The gradients are for atoms at rest. Vzz is the tensor's principal value of largest size. A coupling is the size of eQVzz/h, for the isotope's tabulated quadrupole moment Q (Stone, IAEA, INDC(NDS)-0833, 2021). A site's number counts its element's sites in the structure's order.", "Spin–orbit coupling is left out, which can move the gradients at and beside In. In our tests it moved some heavy elements' by next to nothing, and Bi's in Bi₂Se₃ by over half."], "caution": "Some of these results are doubtful; see the notes after them.", "values": {"sites": {"Y": {"Vzz_1e21_V_per_m2": 1.88, "asymmetry": 0.47}, "In": {"Vzz_1e21_V_per_m2": -3.22, "asymmetry": 0.15, "Vzz_axis": "at 38° to its shortest bond (to Se)", "isotope": "115In", "quadrupole_coupling_size_MHz": 60.1, "highest_NQR_line_MHz": 10.0}, "Ti": {"Vzz_1e21_V_per_m2": -1.35, "asymmetry": 0.0, "isotope": "49Ti", "quadrupole_coupling_size_MHz": 8.08, "highest_NQR_line_MHz": 1.73}, "Se1": {"Vzz_1e21_V_per_m2": 5.43, "asymmetry": 0.0}, "Se2": {"Vzz_1e21_V_per_m2": -3.79, "asymmetry": 0.93}}}, "structure": {"cell": {"a": 8, "c": 22.684}, "sites": [["Y", "9d", 0.5, 0, 0.5], ["In", "9e", 0.5, 0, 0], ["Ti", "3b", 0, 0, 0.5], ["Se", "6c", 0, 0, 0.2384], ["Se", "18h", 0.1536, 0.8464, 0.5679]], "relaxed_in": "r²SCAN+rVV10", "starting_structure": "a calculated one from the Alexandria database"}, "ground_state": {"method": "r²SCAN+rVV10", "program": "dft", "energy_above_hull_meV_per_atom": 70, "magnetic_order": "none"}, "notes_on_the_results": {"notes": ["Among the atoms of In, Vzz lies along 3 different directions.", "By Löwdin's projections in the DFT code, In's p orbital along the axis of Vzz holds 0.39 electrons, and the two across it 0.32 each on average. These counts move charge from anions to cations, so they compare only between sites with like neighbours, and to about 0.03 electron. In our tests an imbalance of under 0.2 electron followed the gradient poorly.", "At Y, Ti, Se1 and Se2, a coarser mesh of k-points may change the gradient by up to a quarter, or by 0.04 × 10²¹ V/m² where it is small.", "Where the asymmetry is near 1, Vzz's sign and axis say little.", "The remaining notes are on the crystal's structure and ground state.", "The ground state's bands, in r²SCAN+rVV10, touch or overlap only slightly, and that functional can close a real gap."]}, "run_times": {"this_property": ["r²SCAN+rVV10 single point with electric field gradients (15 atoms, 448 k-points): 41 s on 4 vCPUs (Intel Xeon).", "r²SCAN+rVV10 single point with electric field gradients on a coarser k-mesh as a check (15 atoms, 245 k-points): 59 s on 4 vCPUs (Intel Xeon).", "r²SCAN+rVV10 single point (15 atoms, 100 k-points): 45 s on 4 vCPUs (AMD EPYC).", "Together these used 9.7 vCPU-minutes."]}}